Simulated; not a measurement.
{"formula": "CuV3(PO4)4", "space_group": "Pm", "property": "magnetic ground state among collinear orders", "method": {"name": "r²SCAN+U (U = 1 eV on V)", "program": "dft", "known_error": "On oxides and halides with a U in our tests, it told rightly whether a magnet has a net moment or is an antiferromagnet in 158 of 184, missed measured ordered moments by 0.3 μB on average, and gave an order to 10 of 11 that really have none. Its competing phases and elements may have used any of our builds. Put on one zero, their energies agreed within 0.13 meV per atom in nine of ten, but about one magnetic run in fifty ended in another state."}, "notes": ["The moments are spins alone, and a site's is that within a sphere whose radius is about 0.4 of its atom's shortest bond.", "A label such as V1 counts that element's sites, in the structure's order.", "r²SCAN binds monovalent Cu in oxides too weakly against divalent Cu and the metal, by about 0.1 eV for each Cu atom in our test against measurement. So it makes Cu₂O unstable against CuO and Cu, though the real one is stable."], "caution": "Some of these results are doubtful; see the notes after them.", "values": {"magnetic_order": "ferrimagnetic", "kind_of_order_is_decided_in_this_method": false, "net_moment_μB_per_formula_unit": 4.0, "magnetisation_T": 0.17, "site_moments_μB": {"Cu": -0.71, "V1": 1.5, "V2": 0.88, "V3": 1.52, "O2": -0.07, "O4": -0.05, "O9": -0.05, "O11": -0.04}, "list_of_orders": [{"order": "the ground state's order (spins opposed in all of the Cu–V2 pairs at 3.71 Å, none of the V1–V3 pairs at 3.78 Å, none at 3.80 Å and all of the Cu–V1 pairs at 5.09 Å)", "energy_meV_per_magnetic_atom": -0.9}, {"order": "parallel spins", "energy_meV_per_magnetic_atom": 0}, {"order": "spins opposed in all of the Cu–V2 pairs at 3.71 Å, none of the V1–V3 pairs at 3.78 Å, none at 3.80 Å and none of the Cu–V1 pairs at 5.09 Å", "energy_meV_per_magnetic_atom": 0.4}]}, "structure": {"cell": {"a": 4.828, "b": 5.805, "c": 9.818, "beta": 91.42}, "sites": [["Cu", "1a", 0.0121, 0, 0.0007], ["V", "1a", 0.385, 0, 0.5199], ["V", "1b", 0.4734, 0.5, 0.0695], ["V", "1b", 0.8832, 0.5, 0.5561], ["P", "1a", 0.4907, 0, 0.1948], ["P", "1a", 0.8239, 0, 0.6955], ["P", "1b", 0.0287, 0.5, 0.8879], ["P", "1b", 0.3067, 0.5, 0.3803], ["O", "1a", 0.1294, 0, 0.6656], ["O", "1a", 0.1801, 0, 0.1733], ["O", "1a", 0.5649, 0, 0.3454], ["O", "1a", 0.7737, 0, 0.8461], ["O", "1b", 0.062, 0.5, 0.7353], ["O", "1b", 0.2393, 0.5, 0.2278], ["O", "1b", 0.6159, 0.5, 0.4071], ["O", "1b", 0.7226, 0.5, 0.9199], ["O", "2c", 0.1939, 0.3016, 0.9597], ["O", "2c", 0.1621, 0.2949, 0.4543], ["O", "2c", 0.626, 0.2152, 0.125], ["O", "2c", 0.6704, 0.2049, 0.6199]], "relaxed_in": "r²SCAN+U (U = 1 eV on V)", "starting_structure": "a calculated one from the Materials Project"}, "ground_state": {"method": "r²SCAN+U", "program": "dft", "energy_above_hull_meV_per_atom": 38}, "notes_on_the_results": {"notes": ["By their coarse meshes of k-points, the list's energies can be several meV off.", "The magnetic order is undecided, since the lowest states are too close to rank with confidence. One of them has a net moment of 6.0 μB per formula unit, and the values are for another. Spins are opposed in all of the Cu–V2 pairs at 3.71 Å and in none of the V1–V3 pairs at 3.78 Å.", "This is the lowest state found from 35 collinear starts. The list's distances and energies, per Cu or V atom, are from rougher runs with fewer k-points, on the structure relaxed from parallel spins. With the full k-points, and relaxed only where that promised a gain, this state lies 0.9 meV per Cu or V atom below parallel spins. Relaxing this order promised next to no gain, so its structure is the one to which the parallel start relaxed. The gap depends on the order: in r²SCAN+U and on the same k-points, another state, with a net moment of 6.0 μB per formula unit, has a gap that is 0.08 eV wider. In the rougher runs, an opposed order at +2.9 meV per Cu or V atom has a gap in r²SCAN+U that is 0.22 eV wider than parallel spins'. The list leaves out further states, from +1.8 up.", "The electrons with a U may settle in several states, and this is the lowest that a search found in this cell.", "The crystal has moments on Cu, which has no U, and in our tests on such compounds the gap in r²SCAN+U was typically a third of HSE06's."]}}